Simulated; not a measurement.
{"formula": "Rb2NaLuI6", "space_group": "Fm-3m", "property": "orbital make-up of the electronic states", "method": {"name": "r²SCAN+rVV10, with Löwdin's projections of the states", "program": "our DFT code", "known_error": "In our tests on 61 crystals, our DFT code and VASP agreed within 0.05 eV on a centre and 1 point on a share nine times in ten, but another choice of orbitals often changes a share by 10 to 60% of itself, and typically moves a centre by 0.1 eV, or by 0.3 for an early metal's d and 0.7 for a metal's p."}, "notes": ["Our DFT code projects the states on free atoms' orbitals, made orthogonal by Löwdin's method, and our own script averages over energy, so counts and shares are approximate.", "A shell's centre is the mean energy of the middle 80% of its filled states, over all its element's atoms, and its marks are the means around their 10% and 90% points. Its count includes its share of the bonds, so a formally empty shell has one too.", "Energies are from the valence-band top, and states are counted down to −12 eV, or −17 for Rb 4p, Lu 5d and I 5p. A shell may have gaps between its marks, so its centre is a mean and needn't be a level. Weight in a distant band can pull a mark far out, and the centre too.", "The shares of the highest filled and the lowest empty state are means over any states that are degenerate with them. Those within 0.3 eV can differ, since a flatter band nearby can outweigh that state.", "The rest of the states lies in shells that aren't named, such as most elements' outer s, or in no orbital, as between the atoms. Most metals' empty p shells aren't projected on, so their neighbours' counts and shares take in part of that weight.", "The d shell of Lu is wide enough to take in part of the neighbours' states, so its weight in the filled states can be too high.", "r²SCAN puts Lu's filled 4f levels too high, so their centre is too shallow.", "These states are calculated without spin–orbit coupling, which would split I 5p, Lu 4f and Rb 4p.", "The remaining notes are on the crystal's structure and ground state.", "The gap of a halide in r²SCAN+rVV10 is typically 25 to 35% too narrow, by our tests.", "With spin–orbit coupling a gap in r²SCAN+rVV10 is usually too narrow, so it needn't be nearer the real one than the gap without."], "structure": {"cell": {"a": 11.966}, "sites": [["Rb", "8c", 0.25, 0.25, 0.25], ["Na", "4a", 0, 0, 0], ["Lu", "4b", 0.5, 0.5, 0.5], ["I", "24e", 0.2545, 0, 0]], "relaxed_in": "r²SCAN+rVV10", "starting_structure": "a calculated one from the Alexandria database"}, "values": {"filled_shells": {"Rb 4p": {"electrons_per_atom": 6.0, "centre_eV": -10.46, "lower_mark_eV": -10.5, "upper_mark_eV": -10.4}, "Lu 5d": {"electrons_per_atom": 2.0, "centre_eV": null, "lower_mark_eV": null, "upper_mark_eV": -1.3}, "Lu 4f": {"electrons_per_atom": 14.0, "centre_eV": -4.28, "lower_mark_eV": -4.3, "upper_mark_eV": -4.2}, "I 5p": {"electrons_per_atom": 5.5, "centre_eV": -1.33, "lower_mark_eV": -2.5, "upper_mark_eV": -0.4}}, "shares_within_0.3_eV_of_the_valence_band_top_percent": {"I 5p": 99, "the rest": 1}, "shares_within_0.3_eV_of_the_conduction_band_bottom_percent": {"Lu 5d": 74, "I 5p": 9, "the rest": 17}, "shares_of_the_highest_filled_state_percent": {"I 5p": 100}, "shares_of_the_lowest_empty_state_percent": {"Lu 5d": 73, "I 5p": 10, "the rest": 16}}, "ground_state": {"method": "r²SCAN+rVV10", "program": "our DFT code", "energy_above_hull_meV_per_atom": 41, "magnetic_order": "none"}, "notes_on_the_results": {"notes": ["Part of Lu 5d lies far down, among the s bands, which pull its lower mark down to −11.4 eV, and can pull its centre too, which comes out at −2.95 eV, so neither is given as a value.", "The highest energy at which Rb 4p holds most of the states is −10.38 eV, and the next band begins 6.05 eV above that."]}, "run_times": {"this_property": ["Our DFT code, r²SCAN+rVV10 single point with density of states (10 atoms, 4×4×4 k-mesh, 8×8×8 k-mesh for the density of states): 13 s on 16 vCPUs (Intel Xeon)."]}}